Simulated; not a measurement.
{"formula": "FeGaV3Se8", "space_group": "R3m", "property": "band gap", "method": {"name": "HSE06, without phonons or spin–orbit coupling", "program": "dft", "known_error": "In our tests HSE06 left no gap in two magnets that are measured to have one of about 1 eV or more."}, "notes": ["The calculation keeps the crystal's symmetry, so it could miss a gap that needs orbitals or charges to order, or atoms to pair.", "The remaining notes are on the crystal's structure and ground state.", "Without a U, r²SCAN can turn an insulating sulfide or selenide with moments into a metal, as r²SCAN did GaV₄S₈ in our tests, though most such metals had no gap in HSE06 either.", "r²SCAN can give a metal moments that are too large, or that the real one lacks, and can choose the wrong order."], "caution": "The crystal's structure or ground state is in some doubt; see the notes after the results.", "values": {"band_gap_eV": 0.0}, "structure": {"cell": {"a": 7.25, "c": 17.756}, "sites": [["Fe", "3a", 0, 0, 0], ["Ga", "3a", 0, 0, 0.3959], ["V", "9b", 0.1437, 0.8563, 0.859], ["Se", "3a", 0, 0, 0.2591], ["Se", "3a", 0, 0, 0.7666], ["Se", "9b", 0.1514, 0.8486, 0.1064], ["Se", "9b", 0.1628, 0.8372, 0.6053]], "relaxed_in": "r²SCAN", "starting_structure": "a guess, made by putting other elements into another crystal's structure, and relaxing or resizing it with learned potentials"}, "ground_state": {"method": "r²SCAN", "program": "dft", "energy_above_hull_meV_per_atom": 0, "band_gap_eV": 0.0, "magnetic_order": "antiferromagnetic", "kind_of_order_is_decided_in_this_method": false}, "notes_on_the_results": {"notes": ["The remaining notes are on the crystal's structure and ground state.", "The magnetic order is undecided, since the lowest states are too close to rank with confidence.", "The ground state's Fermi level lies about 0.3 eV below a gap of about 0.4 eV, with 2 holes between them for every 26 atoms."]}, "run_times": {"this_property": ["HSE06 single point with band energies, 2 runs (26 atoms, 32 k-points, bands at 3 k-points, spin-polarised): 3.9 to 4.0 min each on 32 vCPUs (AMD EPYC).", "PBEsol+U single point, 8 runs (26 atoms, 4 k-points, spin-polarised): 7 to 40 s each on 4 vCPUs (AMD EPYC), summing to 3.0 min.", "PBEsol+U search for the lowest filling of the orbitals (26 atoms, 4 k-points, spin-polarised, light settings): 98 s on 4 vCPUs (AMD EPYC).", "Together these used 4.5 vCPU-hours."]}}